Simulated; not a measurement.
{"case": "Al in place of Ge at the interface of GaAs on Ge(110)", "method": "The results below are calculated by density functional theory, and not measured. Each follows the name of its functional. The learned potential PET-MAD relaxed 165 starting structures. From its lowest and displacements of the best, r²SCAN in our DFT code (PAW, 500 eV, Gaussian smearing of 0.1 eV) relaxed 14 to 0.02 eV/Å on a shifted 3×2 k-mesh, and gave the listed sites' values on 8×6. The cell keeps the clean superlattice's size. HSE06, also in our DFT code, ran on the whole cell at r²SCAN's structures. Its value is its difference from r²SCAN on 3×2, added to r²SCAN's. Taking that on 2×2 instead moves the energies and shifts that are given by up to 0.01 eV. Band edges are the bulk crystal's in the same functional, placed in the cell by the potential at its atoms. A site has spin only where a moment is given. Nothing has spin–orbit coupling.", "check_against_measurements": "Eight partition energies, of B, P and As between Si or Ge and SiGe and of Be and Zn at junctions on GaAs and InP, were compared with values worked out from measured concentrations, after scaling to the measured alloy where that differed. r²SCAN had the preferred side right in all eight and missed them by 0.05 eV (root mean square), and HSE06 by 0.07 eV, against 0.12 eV for guessing no preference. Arsenic was tested only against Ge, and the values on Si are means over two ordered alloys, of which that with 25% Ge gave P no preference. No measurement tested the segregation energies to the interface itself, the shifts, the offsets, any interstitial, any other dopant or host, or any other sort of junction.", "numerical_checks": "In 13 cases at such junctions, r²SCAN single points in VASP came within 0.02 eV of our DFT code's for one segregation energy each and any shift, and a finer k-mesh moved those by up to 0.02 eV. A longer search found no lower site for that energy. In eight more, with Li, Na, Cu, Br, Tl, Pb, Sc and Cd, r²SCAN in VASP came within 0.03 eV.", "limits": "This is one ordered interface at 0 K, with one dopant atom in each cell. It has no steps, dislocations, vacancies, clusters or second phases, which can dominate a real sample, and nothing tests whether so much of the dopant would dissolve.", "interface": "Calculated figures here are r²SCAN's, unless another method is named. The cell is a coherent (110) superlattice of 28 Å of Ge and 28 Å of GaAs, in the diamond and zinc-blende structures, at r²SCAN's lattice constant of Ge (a = 5.676 Å). The GaAs is stretched by 0.2% in the plane. Each interface has as many Ge–Ga as Ge–As bonds, and so is neutral. The atoms and the period were relaxed in r²SCAN from the ideal lattice's sites. No intermixed or stepped interface was tried, and there are no dislocations.", "definitions": "The segregation energy is that of the cell with Al on the lowest site found at the interface, less that with it on the lowest found in one side's interior, both in place of Ge. It is negative where the dopant prefers the interface, which reaches from about 4.0 Å under the boundary to 4.0 Å over it. The boundary is the height at which Ge, below, meets GaAs. The energies in sites count from that lowest site at the interface. Every cell is neutral and has one dopant, so in an interior too the dopants form a sheet. Its carriers can pass to the other side, 1 to 2 nm away, so that reference isn't a bulk crystal's at a set Fermi level. The shift is the rise that the dopant gives to the bands of GaAs against those of Ge, from the electrostatic potential at each side's deep atoms, followed along its slope to the boundary. Only one of the cell's two interfaces is doped. An offset is the edge of GaAs less that of Ge. Al was also tried as an interstitial, with DFT only where the potential put that near the lowest. Sites that replace different atoms are compared at the chemical potentials that the crystals Ge and GaAs set. It wasn't tried in place of As or Ga, where it may lie lower.", "warnings": ["There is no value at a lower density, so how far the results are from a lone dopant's is untested."], "dopant_density_in_1e14_per_cm2": 1.46, "segregation_energy_eV": {"from the interior of Ge": {"r2SCAN": -0.21, "HSE06": -0.21}}, "band_offset_shift_eV": {"r2SCAN": null, "HSE06": null}, "lowest_site_at_the_interface": {"relaxed_in": "r2SCAN", "place": "the first atomic layer of Ge", "sort": "in place of Ge", "height_over_the_boundary_A": -1.0, "neighbours": "1 As at 2.44 Å and 3 Ge at 2.45 to 2.48 Å", "replaces_atom": 82}, "band_offsets_eV": {"r2SCAN": {"clean": {"valence": -0.52, "conduction": 0.06}}, "HSE06": {"clean": {"valence": -0.56, "conduction": 0.02}}}, "sites": [{"relaxed_in": "r2SCAN", "place": "the interior of Ge", "sort": "in place of Ge", "height_over_the_boundary_A": -15.0, "neighbours": "4 Ge at 2.45 to 2.47 Å", "replaces_atom": 37, "counts_as_the_interface": false, "energy_eV": {"r2SCAN": 0.21, "HSE06": 0.21}}, {"relaxed_in": "r2SCAN", "place": "the fourth atomic layer of Ge", "sort": "in place of Ge", "height_over_the_boundary_A": -7.0, "neighbours": "4 Ge at 2.45 to 2.47 Å", "replaces_atom": 61, "counts_as_the_interface": false, "energy_eV": {"r2SCAN": 0.21}}, {"relaxed_in": "r2SCAN", "place": "the second atomic layer of Ge", "sort": "in place of Ge", "height_over_the_boundary_A": -3.0, "neighbours": "4 Ge at 2.45 to 2.47 Å", "replaces_atom": 76, "counts_as_the_interface": true, "energy_eV": {"r2SCAN": 0.22}, "band_offset_shift_eV": {"r2SCAN": null}}, {"relaxed_in": "r2SCAN", "place": "the second atomic layer of Ge", "sort": "in place of Ge", "height_over_the_boundary_A": -3.0, "neighbours": "4 Ge at 2.44 to 2.47 Å", "replaces_atom": 73, "counts_as_the_interface": true, "energy_eV": {"r2SCAN": 0.27}, "band_offset_shift_eV": {"r2SCAN": null}}, {"relaxed_in": "r2SCAN", "place": "the first atomic layer of Ge", "sort": "in place of Ge", "height_over_the_boundary_A": -1.0, "neighbours": "3 Ge at 2.44 to 2.46 Å and 1 Ga at 2.47 Å", "replaces_atom": 79, "counts_as_the_interface": true, "energy_eV": {"r2SCAN": 0.53}, "band_offset_shift_eV": {"r2SCAN": null}}, {"relaxed_in": "r2SCAN", "place": "the first atomic layer of Ge", "sort": "in place of Ge", "height_over_the_boundary_A": -1.0, "neighbours": "1 As at 2.44 Å and 3 Ge at 2.45 to 2.48 Å", "replaces_atom": 82, "counts_as_the_interface": true, "energy_eV": {"r2SCAN": 0.0, "HSE06": 0.0}, "band_offset_shift_eV": {"r2SCAN": null, "HSE06": null}}], "change_in_an_electrons_potential_energy": {"about": "In r²SCAN, with the dopant on that lowest site: the median over the other atoms in slices of 4 Å, against the deep atoms of Ge.", "height_over_the_boundary_A": [-26, -22, -18, -14, -10, -6, -2, 2, 6, 10, 14, 18, 22, 26], "eV": [-0.03, -0.04, -0.04, -0.02, 0.03, 0.14, 0.29, 0.3, 0.24, 0.18, 0.13, 0.08, 0.04, 0.0]}, "why_null": ["For r²SCAN's shift, HSE06's shift and a shift in sites: the doped cell has a partly filled band or bent bands, so that the shift depends on where it's read."], "structures": {"about": "Cartesian positions in Å, both relaxed in r²SCAN. The doped one has the lowest site at the interface, and began from PET-MAD's relaxed structure. Atoms count from 1.", "cell": [[6.9517, 0.0, 0.0], [0.0, 9.8311, 0.0], [0.0, 0.0, 56.123]], "boundary_z": 27.78, "clean": ["Ge 0.019 -0.013 0.738", "Ge 2.336 3.264 0.738", "Ge 4.653 6.541 0.738", "Ge 4.656 8.997 0.683", "Ge 0.021 2.443 0.683", "Ge 2.338 5.720 0.683", "Ge 1.227 8.964 2.706", "Ge 3.544 2.410 2.706", "Ge 5.861 5.687 2.706", "Ge 3.544 -0.049 2.719", "Ge 5.862 3.228 2.719", "Ge 1.227 6.505 2.719", "Ge 4.695 8.970 4.725", "Ge 0.060 2.416 4.725", "Ge 2.377 5.693 4.725", "Ge 0.061 -0.043 4.710", "Ge 2.378 3.234 4.710", "Ge 4.695 6.511 4.710", "Ge 3.538 -0.044 6.728", "Ge 5.855 3.233 6.728", "Ge 1.221 6.511 6.728", "Ge 1.220 8.970 6.718", "Ge 3.537 2.415 6.718", "Ge 5.854 5.692 6.718", "Ge 0.062 -0.043 8.726", "Ge 2.379 3.234 8.726", "Ge 4.696 6.511 8.726", "Ge 4.695 8.970 8.732", "Ge 0.061 2.416 8.732", "Ge 2.378 5.693 8.733", "Ge 1.219 8.970 10.732", "Ge 3.537 2.416 10.732", "Ge 5.854 5.693 10.732", "Ge 3.538 -0.043 10.737", "Ge 5.855 3.234 10.737", "Ge 1.220 6.511 10.737", "Ge 4.695 8.970 12.743", "Ge 0.060 2.416 12.743", "Ge 2.378 5.693 12.743", "Ge 0.061 -0.044 12.738", "Ge 2.379 3.234 12.738", "Ge 4.696 6.511 12.738", "Ge 3.537 -0.043 14.748", "Ge 5.854 3.234 14.748", "Ge 1.220 6.511 14.748", "Ge 1.219 8.970 14.744", "Ge 3.536 2.416 14.744", "Ge 5.853 5.693 14.744", "Ge 0.061 -0.043 16.750", "Ge 2.378 3.234 16.750", "Ge 4.696 6.511 16.750", "Ge 4.695 8.970 16.755", "Ge 0.060 2.416 16.755", "Ge 2.377 5.693 16.755", "Ge 1.218 8.970 18.755", "Ge 3.536 2.416 18.755", "Ge 5.853 5.693 18.755", "Ge 3.537 -0.043 18.761", "Ge 5.854 3.234 18.761", "Ge 1.219 6.511 18.761", "Ge 4.695 8.970 20.769", "Ge 0.060 2.416 20.769", "Ge 2.377 5.693 20.769", "Ge 0.061 -0.043 20.759", "Ge 2.378 3.234 20.759", "Ge 4.696 6.511 20.759", "Ge 3.536 -0.043 22.777", "Ge 5.853 3.234 22.777", "Ge 1.218 6.511 22.777", "Ge 1.218 8.970 22.762", "Ge 3.535 2.416 22.762", "Ge 5.852 5.694 22.762", "Ge 0.068 -0.048 24.769", "Ge 2.385 3.229 24.769", "Ge 4.702 6.506 24.769", "Ge 4.702 8.964 24.782", "Ge 0.067 2.410 24.782", "Ge 2.384 5.687 24.782", "Ge 1.179 8.997 26.805", "Ge 3.496 2.443 26.805", "Ge 5.813 5.721 26.805", "Ge 3.494 -0.013 26.750", "Ge 5.811 3.264 26.750", "Ge 1.176 6.541 26.750", "As 4.599 9.035 28.805", "As -0.036 2.481 28.805", "As 2.282 5.759 28.805", "Ga -0.019 0.012 28.759", "Ga 2.298 3.289 28.759", "Ga 4.615 6.566 28.759", "Ga 3.405 0.049 30.794", "Ga 5.722 3.326 30.794", "Ga 1.087 6.603 30.794", "As 1.091 9.059 30.805", "As 3.408 2.505 30.805", "As 5.725 5.782 30.805", "Ga -0.062 0.042 32.807", "Ga 2.255 3.319 32.807", "Ga 4.572 6.596 32.807", "As 4.573 9.054 32.792", "As -0.061 2.500 32.792", "As 2.256 5.777 32.792", "As 1.098 9.054 34.805", "As 3.415 2.500 34.805", "As 5.732 5.777 34.805", "Ga 3.414 0.042 34.797", "Ga 5.731 3.319 34.797", "Ga 1.097 6.596 34.797", "As 4.574 9.053 36.799", "As -0.061 2.499 36.799", "As 2.257 5.776 36.800", "Ga -0.061 0.042 36.806", "Ga 2.256 3.319 36.806", "Ga 4.573 6.596 36.806", "Ga 3.414 0.042 38.802", "Ga 5.732 3.319 38.802", "Ga 1.097 6.596 38.802", "As 1.098 9.053 38.806", "As 3.416 2.499 38.806", "As 5.733 5.776 38.806", "Ga -0.061 0.042 40.807", "Ga 2.256 3.319 40.807", "Ga 4.573 6.596 40.807", "As 4.574 9.053 40.804", "As -0.060 2.499 40.804", "As 2.257 5.776 40.804", "As 1.098 9.053 42.808", "As 3.416 2.499 42.808", "As 5.733 5.776 42.808", "Ga 3.415 0.042 42.805", "Ga 5.732 3.319 42.805", "Ga 1.097 6.596 42.805", "As 4.574 9.053 44.806", "As -0.060 2.499 44.806", "As 2.257 5.776 44.806", "Ga -0.061 0.042 44.810", "Ga 2.256 3.319 44.810", "Ga 4.573 6.596 44.810", "Ga 3.414 0.042 46.806", "Ga 5.732 3.319 46.806", "Ga 1.097 6.596 46.806", "As 1.098 9.054 46.812", "As 3.415 2.500 46.812", "As 5.733 5.777 46.812", "Ga -0.062 0.042 48.815", "Ga 2.255 3.319 48.815", "Ga 4.573 6.596 48.815", "As 4.574 9.054 48.806", "As -0.061 2.500 48.806", "As 2.257 5.777 48.806", "As 1.098 9.054 50.819", "As 3.415 2.500 50.820", "As 5.732 5.777 50.820", "Ga 3.414 0.043 50.805", "Ga 5.731 3.320 50.805", "Ga 1.097 6.597 50.805", "As 4.567 9.059 52.807", "As -0.068 2.505 52.807", "As 2.250 5.782 52.807", "Ga -0.071 0.049 52.818", "Ga 2.246 3.326 52.818", "Ga 4.564 6.603 52.818", "Ga 3.457 0.012 54.852", "Ga 5.774 3.289 54.852", "Ga 1.140 6.566 54.852", "As 1.124 9.036 54.806", "As 3.441 2.481 54.806", "As 5.758 5.758 54.806"], "doped": ["Ge 0.020 -0.013 0.724", "Ge 2.338 3.264 0.724", "Ge 4.655 6.541 0.724", "Ge 4.658 8.997 0.670", "Ge 0.023 2.443 0.670", "Ge 2.341 5.720 0.670", "Ge 1.226 8.964 2.694", "Ge 3.543 2.410 2.694", "Ge 5.860 5.687 2.694", "Ge 3.543 -0.048 2.704", "Ge 5.860 3.229 2.705", "Ge 1.226 6.506 2.705", "Ge 4.691 8.970 4.712", "Ge 0.056 2.416 4.713", "Ge 2.374 5.693 4.713", "Ge 0.057 -0.042 4.697", "Ge 2.374 3.235 4.697", "Ge 4.691 6.512 4.697", "Ge 3.531 -0.043 6.714", "Ge 5.848 3.234 6.715", "Ge 1.213 6.511 6.715", "Ge 1.213 8.970 6.706", "Ge 3.530 2.415 6.706", "Ge 5.848 5.692 6.706", "Ge 0.052 -0.043 8.713", "Ge 2.369 3.234 8.713", "Ge 4.686 6.511 8.713", "Ge 4.686 8.969 8.719", "Ge 0.052 2.415 8.720", "Ge 2.369 5.692 8.720", "Ge 1.208 8.969 10.720", "Ge 3.525 2.415 10.720", "Ge 5.842 5.692 10.721", "Ge 3.525 -0.043 10.723", "Ge 5.843 3.234 10.724", "Ge 1.208 6.511 10.725", "Ge 4.681 8.968 12.728", "Ge 0.047 2.415 12.730", "Ge 2.364 5.692 12.731", "Ge 0.047 -0.043 12.726", "Ge 2.364 3.234 12.727", "Ge 4.681 6.511 12.727", "Ge 3.520 -0.043 14.732", "Ge 5.838 3.233 14.737", "Ge 1.203 6.511 14.737", "Ge 1.204 8.968 14.732", "Ge 3.521 2.414 14.733", "Ge 5.838 5.691 14.733", "Ge 0.043 -0.043 16.738", "Ge 2.361 3.233 16.740", "Ge 4.678 6.511 16.739", "Ge 4.679 8.968 16.735", "Ge 0.045 2.414 16.742", "Ge 2.362 5.690 16.742", "Ge 1.203 8.967 18.740", "Ge 3.520 2.414 18.744", "Ge 5.838 5.690 18.741", "Ge 3.518 -0.043 18.740", "Ge 5.837 3.233 18.751", "Ge 1.202 6.510 18.751", "Ge 4.678 8.968 20.739", "Ge 0.047 2.410 20.753", "Ge 2.363 5.689 20.755", "Ge 0.042 -0.044 20.747", "Ge 2.364 3.232 20.755", "Ge 4.679 6.511 20.750", "Ge 3.532 -0.050 22.758", "Ge 5.843 3.225 22.769", "Ge 1.203 6.525 22.766", "Ge 1.209 8.979 22.744", "Ge 3.520 2.408 22.757", "Ge 5.845 5.676 22.742", "Ge 0.041 -0.060 24.765", "Ge 2.383 3.250 24.776", "Ge 4.707 6.524 24.746", "Ge 4.672 8.967 24.761", "Ge 0.061 2.402 24.772", "Ge 2.377 5.699 24.761", "Ge 1.189 9.012 26.775", "Ge 3.499 2.433 26.781", "Ge 5.817 5.728 26.785", "Al 3.525 -0.015 26.789", "Ge 5.800 3.287 26.742", "Ge 1.172 6.576 26.740", "As 4.629 9.035 28.823", "As -0.011 2.486 28.773", "As 2.297 5.789 28.786", "Ga -0.009 0.007 28.747", "Ga 2.322 3.330 28.718", "Ga 4.642 6.593 28.763", "Ga 3.449 0.053 30.796", "Ga 5.748 3.324 30.771", "Ga 1.110 6.626 30.779", "As 1.133 9.077 30.790", "As 3.432 2.512 30.769", "As 5.757 5.775 30.791", "Ga -0.029 0.050 32.790", "Ga 2.286 3.326 32.777", "Ga 4.600 6.604 32.787", "As 4.608 9.061 32.796", "As -0.030 2.504 32.773", "As 2.285 5.784 32.772", "As 1.130 9.059 34.792", "As 3.444 2.506 34.784", "As 5.761 5.782 34.789", "Ga 3.444 0.049 34.791", "Ga 5.760 3.325 34.776", "Ga 1.126 6.602 34.777", "As 4.603 9.058 36.793", "As -0.033 2.504 36.783", "As 2.284 5.782 36.784", "Ga -0.033 0.047 36.788", "Ga 2.283 3.325 36.784", "Ga 4.600 6.601 36.787", "Ga 3.440 0.047 38.790", "Ga 5.757 3.323 38.783", "Ga 1.123 6.601 38.784", "As 1.125 9.058 38.793", "As 3.441 2.504 38.789", "As 5.759 5.780 38.791", "Ga -0.038 0.046 40.791", "Ga 2.279 3.323 40.788", "Ga 4.596 6.600 40.790", "As 4.598 9.057 40.793", "As -0.037 2.503 40.789", "As 2.280 5.780 40.789", "As 1.120 9.057 42.795", "As 3.436 2.503 42.794", "As 5.754 5.780 42.794", "Ga 3.435 0.045 42.791", "Ga 5.753 3.322 42.788", "Ga 1.118 6.599 42.788", "As 4.593 9.056 44.794", "As -0.042 2.502 44.792", "As 2.276 5.779 44.792", "Ga -0.043 0.045 44.794", "Ga 2.274 3.322 44.793", "Ga 4.592 6.599 44.794", "Ga 3.430 0.044 46.791", "Ga 5.748 3.321 46.790", "Ga 1.113 6.598 46.790", "As 1.114 9.056 46.799", "As 3.431 2.502 46.799", "As 5.749 5.779 46.799", "Ga -0.048 0.044 48.800", "Ga 2.269 3.321 48.799", "Ga 4.586 6.598 48.800", "As 4.587 9.055 48.794", "As -0.047 2.501 48.793", "As 2.270 5.778 48.794", "As 1.109 9.055 50.807", "As 3.426 2.501 50.807", "As 5.743 5.778 50.807", "Ga 3.425 0.043 50.790", "Ga 5.742 3.320 50.790", "Ga 1.108 6.598 50.790", "As 4.575 9.059 52.795", "As -0.059 2.505 52.794", "As 2.258 5.782 52.795", "Ga -0.063 0.049 52.803", "Ga 2.255 3.326 52.803", "Ga 4.572 6.603 52.803", "Ga 3.462 0.012 54.837", "Ga 5.779 3.289 54.837", "Ga 1.145 6.566 54.837", "As 1.129 9.035 54.794", "As 3.446 2.481 54.794", "As 5.764 5.758 54.794"]}, "run_times": ["r²SCAN relaxation in our DFT code, 15 runs (168 atoms): 237 to 583 s each on 16 vCPUs (AMD EPYC).", "search of the dopant's sites with the learned potential PET-MAD (168 atoms): 413 s on 16 vCPUs (AMD EPYC).", "r²SCAN single point in our DFT code, 12 runs (168 atoms): 106 to 588 s each on 16 vCPUs (AMD EPYC).", "r²SCAN single point in our DFT code, 7 runs (168 atoms): 612 to 772 s each on 32 vCPUs (AMD EPYC).", "HSE06 single point in our DFT code, 3 runs (168 atoms): 229 to 385 s each on 60 vCPUs (AMD EPYC, Intel Xeon).", "HSE06 single point in our DFT code, 3 runs (168 atoms): 191 to 240 s each on 32 vCPUs (AMD EPYC).", "r²SCAN band edges of a bulk crystal in our DFT code, 4 runs (2 atoms): 4 to 11 s each on 16 vCPUs (AMD EPYC).", "HSE06 band edges of a bulk crystal in our DFT code, 2 runs (2 atoms): 6 to 10 s each on 16 vCPUs (AMD EPYC)."]}